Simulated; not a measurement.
{"formula": "ZnMn3O10", "space_group": "P1", "property": "surface energy and band edges", "of": {"face": "(1 0 1)", "terminations": ["O, with O at 0.16 Å, O at 0.31 Å and Mn at 0.46 Å beneath it as cut", "O, with O at 0.29 Å and Mn at 0.44 Å beneath it as cut"]}, "method": {"name": "r²SCAN+U+rVV10 (U = 1.7 eV on Mn) on a slab", "program": "dft"}, "notes": ["The cut breaks 5.1 Mn–O (1.88 to 1.91 Å) and 2.6 Zn–O (1.89 Å) bonds per nm², for the two new faces together.", "The slab's two sides differ, so its energy and stress are their means, and any pair of numbers is in the order of the terminations.", "With a U, the d or f electrons at a face may have several states, and no other was sought.", "The slab is bare and stoichiometric. A learned potential (PET-OMat) chose its cut.", "The remaining notes are on the crystal's structure and ground state.", "In our tests on oxides, the gap in r²SCAN with a U missed measured ones by 0.5 eV on average, and was about as often too wide as too narrow.", "r²SCAN+U+rVV10 can choose the wrong magnetic order, or give one to a crystal that really has none."], "caution": "Some of these results are doubtful; see the notes after them.", "structure": {"cell": {"a": 7.564, "b": 7.569, "c": 7.898, "alpha": 66.35, "beta": 84.08, "gamma": 60.12}, "sites": [["Zn", "1a", 0, 0, 0], ["Zn", "1a", 0.0613, 0.7895, 0.432], ["Mn", "1a", 0.1736, 0.1791, 0.2162], ["Mn", "1a", 0.3163, 0.4668, 0.2145], ["Mn", "1a", 0.4589, 0.7516, 0.2154], ["Mn", "1a", 0.6029, 0.0371, 0.2156], ["Mn", "1a", 0.7452, 0.3234, 0.2141], ["Mn", "1a", 0.8884, 0.61, 0.2141], ["O", "1a", 0.0618, 0.3973, 0.716], ["O", "1a", 0.0653, 0.7035, 0.0684], ["O", "1a", 0.1444, 0.3565, 0.3483], ["O", "1a", 0.2201, 0.016, 0.0725], ["O", "1a", 0.2604, 0.6656, 0.7101], ["O", "1a", 0.3124, 0.6143, 0.3594], ["O", "1a", 0.3466, 0.2904, 0.0842], ["O", "1a", 0.427, 0.9247, 0.3499], ["O", "1a", 0.4452, 0.5632, 0.7214], ["O", "1a", 0.4866, 0.5822, 0.0806], ["O", "1a", 0.5742, 0.2089, 0.348], ["O", "1a", 0.6346, 0.8639, 0.0817], ["O", "1a", 0.7157, 0.4976, 0.3459], ["O", "1a", 0.7481, 0.175, 0.0695], ["O", "1a", 0.7816, 0.051, 0.7244], ["O", "1a", 0.8129, 0.8878, 0.7058], ["O", "1a", 0.8429, 0.7713, 0.3596], ["O", "1a", 0.9176, 0.4333, 0.0807], ["O", "1a", 0.9707, 0.3049, 0.7151], ["O", "1a", 0.996, 0.0871, 0.3607]], "relaxed_in": "r²SCAN+U+rVV10 (U = 1.7 eV on Mn)", "starting_structure": "a calculated one from the Alexandria database", "slab": {"atoms": 140, "thickness_A": 22.8, "surface_cell": {"a": 7.57, "b": 10.36, "gamma": 86.7}}}, "values": {"mean_surface_energy_J_per_m2": null, "ionisation_energy_eV": null, "electron_affinity_eV": null}, "ground_state": {"method": "r²SCAN+U+rVV10", "program": "dft", "energy_above_hull_meV_per_atom": 77, "magnetic_order": "ferromagnetic"}, "notes_on_the_results": {"notes": ["As cut, the slab has an electric field inside, from a polar cut or from charge that passes between its sides, and it wasn't relaxed. Another termination of this face needn't have one. Such a field tilts a slab's levels, and makes its energy depend on its thickness. So its figures are unreliable, and none is given as a value.", "The remaining notes are on the crystal's structure and ground state.", "The crystal's relaxation moved far from the starting structure.", "The crystal's relaxation began in space group R-3 with 28 atoms in the primitive cell, and didn't keep that symmetry.", "The crystal holds O₂ or O₃ units that are hardly reduced. They gain from oxygen's fitted energy without having reacted, so it looks more stable than it is."], "on_the_method": {"known_error": "None applies, since it gives no value."}}, "run_times": {"this_property": ["The learned potential PET-OMat, first guess at the structure, which DFT may not use (28 atoms): 27 s on 4 vCPUs (Intel Xeon).", "The learned potential PET-OMat, screening and relaxations of candidate slabs, 3 runs: from 3.4 min (at most 96 atoms, 1 face) to 11 min (at most 96 atoms, 12 faces) on 16 vCPUs (Intel Xeon), summing to 22 min.", "r²SCAN+U+rVV10 single point, 5 runs (spin-polarised): from 31 s (28 atoms, 36 k-points) to 4.4 min (140 atoms, 6 k-points, cell with vacuum) on 16 vCPUs (Intel Xeon), summing to 10 min.", "r²SCAN+U+rVV10 single point with band energies (28 atoms, 3×3×3 k-mesh, bands at 1 k-point, spin-polarised): 23 s on 16 vCPUs (Intel Xeon).", "HSE06 single point with band energies (28 atoms, 3×3×3 k-mesh, bands at 4 k-points, spin-polarised): 2.0 min on 16 vCPUs (Intel Xeon).", "Together these used 9.4 vCPU-hours.", "These runs were for 3 cuts of its faces together."]}}